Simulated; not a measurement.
{"formula": "Ca3Ga2O6", "space_group": "I4/mmm", "property": "barrier to an ion's migration", "of": {"ion": "Ca", "charge": 2, "mechanism": "vacancy", "path": "the easiest"}, "method": {"name": "HSE06 in a supercell, on paths from nudged elastic bands in the learned potential PET-MAD", "program": "The DFT code, with UPET 0.3.1 and ASE 3.30 for the paths", "known_error": "In our tests on 21 barriers of charged defects in insulators, nearly all of them vacancies, HSE06 missed the measured one by 0.16 eV on average and was too low in 17, where r²SCAN missed by 0.13 eV."}, "notes": ["The barrier is the least energy, above the lowest form of one isolated vacancy, at which the hops that were found join into an endless path. The energy to make the vacancy, its binding to other defects, and zero-point motion are left out.", "The supercell has 99 atoms and repeats every 11.3 Å, with the crystal's lattice held. The vacancy is made by removing Ca²⁺, against a uniform background charge, so no polaron goes with it. The lattice is r²SCAN's, and HSE06's own could give another barrier. The potential has no notion of charge, so its own energies may be those of another charge.", "The potential's own figures and the size corrections come from structures that the learned potential PET-MAD relaxed and DFT didn't. The potential was trained on r²SCAN, and has no notion of charge.", "Each energy has its own size correction, for the strain between the defect and its periodic copies, which the potential finds in a cell of 198 atoms. The nearest copies lie hardly farther off in the larger cell, so it shows only part of the strain. By a sum over point charges, the charge's interaction with its copies makes the barrier too high by about 0.7 eV divided by the static permittivity, which wasn't calculated.", "HSE06 samples the supercell's whole zone with one special k-point.", "An element's sites are numbered in the order in which the structure lists them.", "The search follows a limited number of forms and hops, and can miss a lower path.", "Fixed settings of the search for hops, unless a run says otherwise: BFGS relaxes the defect's forms to 0.015 eV/Å or for 150 steps, whichever comes first. Each hop is first relaxed halfway along, in up to 5 of the roomiest ways past the atoms in between. Only hops that may bear on a barrier, and a few more, get a band, by one of those ways. Another way gets one only if its middle lies below that band's top, so a lower way can be missed. A band starts with 5 to 9 images between its ends, and has springs of 1 eV/Å² and the improved tangent. FIRE moves it to 0.3 eV/Å or for 25 steps, and then, with its top image climbing and looser limits for the others, to 0.04 eV/Å or for 80 steps. A band that passes a resting place is split there. A top image that hasn't settled is then moved on its own, by BFGS. A hop is given up if its ends relax to other places, if over 0.12 eV/Å is left on its top image, or if an atom jumps over 2.2 Å between images. In a larger cell BFGS relaxes each form and saddle to 0.01 eV/Å or for 110 steps, with a saddle kept from moving along its unstable mode, or along its band if none is found. It counts as lost there if its fastest atom's distance to one of its 4 nearest neighbours changes by over 0.3 Å. Any band still running 120 minutes into the search is stopped, and so is any relaxation at 180 minutes.", "Fixed settings of the denser bands in PET-MAD: up to 12 hops that still have no saddle, and may decide the easiest path or the barrier that was asked for, get such bands from two starts, and keep the lower. Those have 7 to 35 images between their ends, whatever number the run has set, and springs of 5 eV/Å². FIRE moves them whole for up to 250 steps, and only then do their top images climb, by BFGS. They are given up 220 minutes into the search, and in this potential the search's other two limits on time are 180 minutes longer than usual.", "Fixed settings of DFT's correction of a hop: it takes up to 10 quasi-Newton steps, which start from the potential's force constants and move no atom over 0.2 Å. They end once the next is predicted to change the energy by under 0.02 eV, or 0.06 after the last that is allowed, and that change is added. A saddle whose first forces reach 0.15 eV/Å (rms) is also tested by a step off it, if any step is left. HSE06 takes its own such steps after the semilocal functional's, from that one's geometry and force constants wherever it has settled the cell.", "The remaining notes are on the crystal's structure and ground state.", "The gap in r²SCAN is typically 20 to 30% too narrow, by our tests."], "caution": "Some of these results are doubtful; see the notes after them.", "values": {"barrier_eV": 0.46, "path_crosses_the_crystal": "in the ab plane", "hops_calculated_in_DFT": [{"between": "Ca2 and Ca2", "length_Å": 3.77, "direction": "along a", "saddle_above_the_lowest_form_eV": 0.46}], "neighbours_of_the_moving_ion": {"at_the_limiting_saddle": "5 O at 2.25 to 2.31 Å and 2 Ga at 2.89 to 2.92 Å", "nearest_other_atom_there": "Ca at 2.98 Å", "nearest_O_there_had_they_not_moved": "1.87 to 2.52 Å", "nearest_O_when_it_is_on_its_lattice_site": "1 at 2.23 Å"}, "size_correction_in_the_barrier_eV": -0.1, "by_the_learned_potential_alone": {"barrier_eV": 0.46, "energies_along_the_limiting_hop_without_size_correction_eV": [0.02, 0.01, 0.01, 0.01, 0.0, 0.0, 0.01, 0.04, 0.07, 0.11, 0.16, 0.25, 0.4, 0.52, 0.5, 0.45, 0.46, 0.52, 0.56, 0.56, 0.56, 0.52, 0.46, 0.44, 0.49, 0.52, 0.39, 0.23, 0.15, 0.1, 0.06, 0.03, 0.01, 0.0, 0.01, 0.01, 0.02], "limiting_hop_bows_by_Å": 0.6}}, "structure": {"cell": {"a": 3.766, "c": 18.958}, "sites": [["Ca", "2a", 0, 0, 0], ["Ca", "4e", 0, 0, 0.1821], ["Ga", "4e", 0, 0, 0.3977], ["O", "4e", 0, 0, 0.2999], ["O", "8g", 0, 0.5, 0.0818]], "relaxed_in": "r²SCAN", "starting_structure": "a calculated one from the Open Quantum Materials Database"}, "ground_state": {"method": "r²SCAN", "program": "dft", "energy_above_hull_meV_per_atom": 68, "magnetic_order": "none"}, "notes_on_the_results": {"notes": ["In PET-MAD the perfect supercell is slightly unstable: relaxed from small random shifts, its atoms end up to 0.31 Å from their sites, and its energy falls by 1.7 meV per atom, or 0.17 eV in all. The hops are those of the distorted supercell, with one of each kind standing for the rest.", "As the potential relaxes it, without DFT, the vacancy is lowest at Ca2. It is 1.16 eV higher at Ca1.", "In the potential, and before any correction for the cell's size, the limiting hop has a resting place on the way, 0.13 eV below the saddle.", "For comparison, r²SCAN by the DFT code puts the limiting saddle 0.49 eV above the same form of the vacancy, with the same correction for the cell's size, where HSE06 has 0.46.", "On the vacancy as r²SCAN had relaxed it, HSE06 found forces of 0.07 eV/Å (rms), and took 1 step, which moved atoms by up to 0.06 Å. On the saddle as r²SCAN had relaxed it, HSE06 found forces of 0.07 eV/Å (rms), and took 1 step, which moved atoms by up to 0.06 Å.", "Of 7 candidate hops, the potential has a finished band for 4. The search dropped 3 of the 7 beforehand, for lying over about 5 eV halfway or for sliding to another resting place. With no correction for the cell's size, it has the limiting hop's top at 0.56 eV. The lowest hops that this calculation left to the potential are one from Ca2 to Ca2, of 3.70 Å, with its top at 0.82 eV; one from Ca2 to Ca1, of 3.45 Å along c, at 3.04 eV; one from Ca1 to Ca1, of 3.77 Å along a, at 3.36 eV.", "HSE06's barrier was sought only for the easiest path. In the semilocal functional, the easiest path takes 0.49 eV, and joining hops into one network in all three directions takes 3.09 eV, by a calculation that rests partly on structures which only the potential relaxed.", "In the supercell the potential has 0.56 eV for the saddle that limits its own easiest path, and on the same structures, with no atom moved, a second potential, PET-OMat, has 0.58 eV."]}, "run_times": {"this_property": ["HSE06 single point, 5 runs: from 11 s (11 atoms, 49 k-points) to 2.0 min (98 atoms, 1 k-point, charged cell) on 16 vCPUs, summing to 5.0 min.", "r²SCAN single point, 6 runs: from 4 s (11 atoms, 49 k-points) to 49 s (98 atoms, 1 k-point, charged cell) on 4 vCPUs, summing to 3.0 min.", "The learned potential PET-MAD, relaxations and nudged elastic bands for a vacancy's hops, then single points of the smaller cell in PET-OMat (98 atoms, at least 4 paths, minima and saddles relaxed again with 197 atoms): 50 min on 16 vCPUs (AMD EPYC).", "The learned potential PET-MAD, finite-difference Hessian to precondition DFT's steps, 2 runs (98 atoms): 1.7 to 1.8 min each on 4 vCPUs (AMD EPYC).", "Together these used 15 vCPU-hours."]}}